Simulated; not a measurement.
{"formula": "Ba5Sr4", "space_group": "I4/mmm", "property": "plasma frequency and Fermi velocity", "method": {"name": "r²SCAN", "program": "The DFT code and BoltzTraP2 26.3.1", "known_error": "In our tests on 28 metals, its plasma frequencies missed the measured ones by 13% in the median and were mostly too high, most of all in the magnets Fe and FeSn, at 1.7 and 2.6 times the measured."}, "notes": ["BoltzTraP2 interpolated the bands from 692 irreducible k-points. The sums over the Fermi surface are at 300 K, without spin–orbit coupling. The plasma frequency is Drude's, unscreened. All electrons are taken to have one mean free path λ, which isn't calculated. Correlations that make electrons heavier are left out.", "These are the figures of the magnetic order that is given, and can change much with that order."], "caution": "The crystal's structure or ground state is in some doubt; see the notes after the results.", "structure": {"cell": {"a": 12.873, "c": 6.781}, "sites": [["Ba", "2a", 0, 0, 0], ["Ba", "8i", 0.3303, 0, 0], ["Sr", "8h", 0.3357, 0.3357, 0]], "relaxed_in": "r²SCAN", "starting_structure": "a calculated one from the Alexandria database"}, "values": {"plasma_frequency_eV": 1.38, "rms_fermi_velocity_1e5_m_per_s": 2.08, "resistivity_times_mean_free_path_1e-16_ohm_m2": 59.4, "lowest_plasma_frequency_eV": 1.32, "highest_plasma_frequency_eV": 1.5, "resistivity_times_mean_free_path_along_best_axis_1e-16_ohm_m2": 47.6, "resistivity_times_mean_free_path_along_worst_axis_1e-16_ohm_m2": 67.8}, "ground_state": {"method": "r²SCAN", "program": "dft", "energy_above_hull_meV_per_atom": 25, "magnetic_order": "ferromagnetic", "kind_of_order_is_decided_in_this_method": false}, "notes_on_the_results": {"notes": ["The plasma frequency is 1.32 eV in the ab plane and 1.50 along c, with a root mean square of 1.38.", "The resistivity times λ is 67.8 × 10⁻¹⁶ Ω m² in the ab plane and 47.6 along c, with a harmonic mean of 59.4.", "The mean plasma frequency is 1.09 eV for the majority spin and 0.85 eV for the minority spin, which add in squares. In these sums the two spins have 0.50 and 0.56 states per eV and atom, with root-mean-square velocities of 2.39 and 1.76 × 10⁵ m/s. With one relaxation time, the current's spin polarisation is 24%, in favour of the majority spin.", "The remaining notes are on the crystal's structure and ground state.", "Another structure of this formula, one from Alexandria in space group I4/mmm too but with its atoms arranged differently, lies 22 meV per atom below the crystal.", "The magnetic order is undecided, since a rougher run with opposed spins, which are slight within the atomic spheres, ended near or below parallel spins and wasn't followed up. DFT often gives a metal weak moments that the real one lacks, so this one's may not be real."]}, "run_times": {"this_property": ["r²SCAN single point with band energies, 9 runs (9 atoms, 160 k-points, spin-polarised): from 37 s (bands at 26 k-points) to 2.5 min (bands at 692 k-points) on 16 vCPUs, summing to 13 min.", "BoltzTraP2, band interpolation and Boltzmann transport, 5 runs (9 atoms, 18 bands): from 3 s (26 irreducible k-points) to 9 s (692 irreducible k-points) on 4 vCPUs (AMD EPYC), summing to 22 s.", "Together these used 3.4 vCPU-hours."]}}